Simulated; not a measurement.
{"formula": "Cr5Si3B", "space_group": "P6_3/mcm", "property": "relaxed structure and formation energy", "method": {"name": "r²SCAN", "program": "dft", "known_error": "On magnetic metals in our tests, it missed measured formation enthalpies by 0.08 eV per atom and volumes by 2% on average."}, "notes": ["A learned potential took the relaxation's first steps, and DFT finished it. No distortion of lower symmetry was looked for, except any that an order of spins or orbitals brings, so the crystal may be unstable against one.", "The hull is built from a list of measured and predicted phases of these elements, in the same method. Most of those were relaxed by a learned potential and then loosely by DFT, which in a few left the potential's cell as it was.", "In our tests the cohesive energies of 22 transition metals missed by 0.4 eV per atom on average, and a compound carries its elements' errors in proportion.", "The states at the Fermi level are averaged over about 0.1 eV.", "A label such as Cr1 counts that element's sites, in the structure's order.", "Our list of phases has no other structure of this formula, so none was compared.", "r²SCAN puts the magnetic metals Cr, Fe and Co too low in energy beside many of their compounds, so one that has been made can seem unstable, most of all where that element is among its competing phases. In our tests, the formation energies of CoSb, Co₂P, Zr₂Co, HfCo₂, FeGe, FeSi and Cr₃Si lay about 0.1 to 0.2 eV per atom above measured ones, but those of Pt's alloys with Cr or Fe (CrPt₃, FePt, FePt₃ and Fe₃Pt) lay about as far below.", "r²SCAN can give a metal moments that are too large, or that the real one lacks, and can choose the wrong order."], "structure": {"cell": {"a": 6.981, "c": 4.711}, "sites": [["Cr", "4d", "1/3", "2/3", 0], ["Cr", "6g", 0.2469, 0, 0.25], ["Si", "6g", 0.5985, 0, 0.25], ["B", "2b", 0, 0, 0]], "relaxed_in": "r²SCAN", "before_relaxation": {"source": "a calculated one from the Materials Project", "space_group": "P6_3/mcm", "cell": {"a": 7.02, "c": 4.707}, "sites": [["Cr", "4d", "1/3", "2/3", 0], ["Cr", "6g", 0.2458, 0, 0.25], ["Si", "6g", 0.5993, 0, 0.25], ["B", "2b", 0, 0, 0]]}}, "values": {"formation_energy_eV_per_atom": -0.235, "energy_above_hull_meV_per_atom": 35, "cohesive_energy_eV_per_atom": 4.42, "band_gap_eV": 0.0, "states_at_fermi_level_per_eV_per_atom": 0.58, "unenhanced_sommerfeld_coefficient_mJ_per_K2_per_mol_of_atoms": 1.37, "density_g_per_cm3": 5.93, "volume_Å3_per_atom": 11.05, "magnetic_order": "ferromagnetic", "kind_of_order_is_decided_in_this_method": true, "net_moment_μB_per_formula_unit": 5.2, "dimensions_of_bonding": 3, "is_polar": false, "nearest_neighbours_Å": {"Cr–B": 2.09, "Cr–Cr": 2.36, "Cr–Si": 2.43}, "neighbours": {"Cr1": "8 Cr (2 at 2.36 and 6 at 2.93 Å) and 6 Si at 2.43 Å", "Cr2": "2 B at 2.09 Å (69° apart), 5 Si (3 at 2.45 and 2 at 2.59 Å) and 10 Cr (4 at 2.92, 4 at 2.93 and 2 at 2.99 Å)", "Si": "9 Cr (4 at 2.43, 3 at 2.45 and 2 at 2.59 Å) and 2 Si at 2.73 Å", "B": "6 Cr at 2.09 Å and 2 B at 2.36 Å"}, "lowest_mixture_of_other_formulas": [{"formula": "Cr5Si3", "space_group": "P6_3/mcm", "share_of_atoms": 0.635, "formation_energy_eV_per_atom": -0.216, "structure_is_by_analogy": true}, {"formula": "CrB", "space_group": "I4_1/amd", "share_of_atoms": 0.222, "formation_energy_eV_per_atom": -0.424, "structure_is_from": "the Materials Project"}, {"formula": "CrSi2", "space_group": "I4/mmm", "share_of_atoms": 0.143, "formation_energy_eV_per_atom": -0.267, "structure_is_from": "the Materials Project"}], "energy_above_that_mixture_meV_per_atom": 35}, "notes_on_the_results": {"notes": ["The formation energy is relative to antiferromagnetic bcc Cr, diamond Si and α-rhombohedral B.", "The Cr₅Si₃ in the mixture lies 29 meV per atom below a measured form, which is in space group I4/mcm (COD 1527284).", "The CrSi₂ in the mixture lies 21 meV per atom below a measured form, which is in space group P6_422 (COD 1532201).", "The relaxed crystal is itself among the listed phases, one from the Materials Project, and the Materials Project or the COD lists a sample in its space group."]}, "run_times": {"relaxation_and_ground_state": ["r²SCAN single point, 2 runs (18 atoms): 20 s (324 k-points, light settings) and 25 s (80 k-points, spin-polarised) on 4 vCPUs (AMD EPYC).", "r²SCAN single point, 19 runs (spin-polarised): from 26 s (18 atoms, 324 k-points, light settings) to 10 min (36 atoms, 180 k-points, light settings) on 16 vCPUs, summing to 45 min.", "r²SCAN single point (36 atoms, 162 k-points, spin-polarised, light settings): 24 min on 32 vCPUs (AMD EPYC).", "r²SCAN relaxation, 3 runs (spin-polarised): from 91 s (18 atoms, 216 k-points, 6 steps) to 3.2 min (36 atoms, 108 k-points, 6 steps) on 16 vCPUs (AMD EPYC), summing to 6.7 min.", "r²SCAN relaxation (18 atoms, 216 k-points, spin-polarised, 2 steps): 9.0 min on 32 vCPUs (AMD EPYC).", "r²SCAN relaxation, with its SCF unconverged (18 atoms, 216 k-points, spin-polarised, 3 steps): 22 min on 16 vCPUs (AMD EPYC).", "r²SCAN single point with band energies (18 atoms, 539 k-points, bands at 120 k-points, spin-polarised): 43 s on 16 vCPUs (AMD EPYC).", "Together these used 37 vCPU-hours."]}}